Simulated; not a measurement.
{"formula": "Cs2Cu2NbTe4", "space_group": "C222", "property": "band gap", "method": {"name": "HSE06, without phonons or spin–orbit coupling", "program": "our DFT code", "known_error": "In our one test on a magnet of a 4d or 5d metal HSE06's gap was about 2 eV wider than the measured one, and in 44 magnetic insulators of 3d metals it missed by 0.7 eV on average."}, "notes": ["Whether the gap is direct is judged in the zone of the magnetic cell, which is twice as large as the crystal's primitive cell and folds its bands.", "Spin–orbit coupling, which is left out, may narrow or close this gap.", "In our tests on 257 tellurides, it took 0.2 eV off the gap in the median, and up to 0.6.", "HSE06 with spin–orbit coupling isn't set up here for magnets.", "An atomic sphere holds only a third to three quarters of a 4d or 5d ion's spin.", "The remaining notes are on the crystal's structure and ground state.", "r²SCAN+rVV10 can give a metal moments that are too large, or that the real one lacks, and can choose the wrong order."], "caution": "Some of these results are doubtful; see the notes after them.", "structure": {"cell": {"a": 6.141, "b": 15.356, "c": 6.133}, "sites": [["Cs", "4k", 0.25, 0.25, 0.247], ["Cu", "2a", 0, 0, 0], ["Cu", "2c", 0.5, 0, 0.5], ["Nb", "2b", 0, 0.5, 0], ["Te", "8l", 0.2435, 0.0964, 0.7431]], "relaxed_in": "r²SCAN+rVV10", "starting_structure": "a calculated one, made by putting other elements into a structure from the Materials Project or the Crystallography Open Database and relaxing it with the learned potential PET-OMat"}, "values": {"band_gap_eV": 0.24, "gap_type": "indirect", "least_direct_gap_eV": 0.58, "band_gap_with_spin_orbit_eV": null, "sizes_of_the_largest_moments_within_atomic_spheres_μB": {"Nb": 0.66}}, "ground_state": {"method": "r²SCAN+rVV10", "program": "our DFT code", "energy_above_hull_meV_per_atom": 63, "band_gap_eV": 0.0, "band_gap_with_spin_orbit_eV": 0.0, "magnetic_order": "antiferromagnetic"}, "repeats": [{"of": "relaxation and ground state", "report": ["Where the record gives no value, any figure that this repeat has for it isn't a value either.", "VASP relaxed Cs₂Cu₂NbTe₄ again in r²SCAN+rVV10, from our DFT code's structure but with its own starting spins, with VASP's own PAW files and energies of the elements. Our DFT code's values are in brackets.", "It has space group C222, with a = 6.149 Å (6.141 Å), b = 15.362 Å (15.356 Å), c = 6.145 Å (6.133 Å), and no atom shifted by more than 0.003 Å within the cell.", "Formation energy: −0.667 eV per atom (−0.667).", "Volume: 32.25 Å³ per atom (32.13).", "Gap in HSE06: 0.22 eV (0.24).", "Gap in r²SCAN+rVV10: 0.00 eV (0.00).", "Net moment: 0.00 μB per formula unit (0.00).", "Largest site moment: 0.60 μB (0.59).", "Magnetism: antiferromagnetic, with no net moment. Spins are opposed in all of the Nb–Nb pairs at 6.15 Å and in half at 8.27 Å. The spins form alternating (111) layers, 4.2 Å apart. The moments within atomic spheres, whose radii are about 0.4 of each atom's shortest bond and so grow with it, are Nb ±0.60 μB. With these spins parallel, the net moment is 0.99 μB per formula unit, which counts the spin outside the spheres too.", "This is the lowest state found from seven collinear starts. On the structure relaxed from parallel spins, rougher runs with fewer k-points give the states these energies in meV per Nb, by the share of Nb–Nb pairs that are opposed: this order (all at 6.15 Å and half at 8.27 Å), −7.2; half at 6.15 Å and none at 8.27 Å, −4.7; half at 6.15 Å and half at 8.27 Å, −4.0; parallel, 0. With the full k-points, and relaxed only where that promised a gain, this state lies 10.3 meV per Nb below parallel spins. Relaxing this order promised next to no gain, so its structure is the one to which the parallel start relaxed. The list leaves out further states, from +5.1 up.", "For the gap, VASP ran HSE06 on a coarse k-mesh. Its gap is corrected by the change in our DFT code's from that mesh to the ground state's, which is +0.15 eV."], "run_times": {"this_calculation": ["The learned potential PET-OMat, finite-difference Hessian to precondition DFT's relaxation (9 atoms): 8 s on 4 vCPUs (AMD EPYC).", "Our DFT code, HSE06 single point with band energies (18 atoms, 1 k-point, bands at 2 k-points, spin-polarised): 15 s on 16 vCPUs (AMD EPYC)."]}}, {"of": "a hybrid functional", "report": ["Where the record gives no value, any figure that this repeat has for it isn't a value either.", "VASP repeated HSE06 on the ground state's structure, at the same band edges, and found a gap of 0.20 eV. It ran on a coarse k-mesh. Its gap is corrected by the change in our DFT code's from that mesh to a finer one, which is +0.15 eV and is included in that figure.", "Moments in HSE06: Nb 0.61 (0.59 before) μB, with a net moment of 0.00 μB per formula unit."], "run_times": {"this_calculation": ["Our DFT code, HSE06 single point with band energies (18 atoms, 1 k-point, bands at 2 k-points, spin-polarised): 15 s on 16 vCPUs (AMD EPYC)."]}}], "notes_on_the_results": {"notes": ["HSE06 can hold up moments and open a false gap in a compound of a 4d or 5d metal that is really a metal, as many ruthenates and molybdates are."]}, "run_times": {"this_property": ["Our DFT code, HSE06 single point with band energies, 3 runs (18 atoms, 36 k-points, spin-polarised): from 3.2 min (bands at 5 k-points) to 5.7 min (bands at 6 k-points) on 32 vCPUs, summing to 14 min.", "Our DFT code, PBEsol+U single point, 2 runs (18 atoms, 9 k-points, spin-polarised): 30 to 97 s each on 4 vCPUs (Intel Xeon).", "Our DFT code, PBEsol+U search for the lowest filling of the orbitals (18 atoms, 9 k-points, spin-polarised, light settings): 6.5 min on 4 vCPUs (Intel Xeon).", "Together these used 7.9 vCPU-hours."]}}